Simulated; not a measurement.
{"formula": "TlBa2CuO5", "space_group": "P4/mmm", "property": "Bader charges", "method": {"name": "r²SCAN, with Bader's analysis of the density", "program": "our DFT code", "known_error": "In our tests on over 100 crystals, our DFT code's and VASP's mean charges of an element differed by 0.01 e in the median, and by about 0.3 e at most, in perchlorates, where our DFT code's match a calculation with all the electrons."}, "notes": ["Sites are numbered by element in the order of the structure's list, and are given only where an element's atoms differ by 0.05 e or more.", "A Bader charge is not an oxidation state: in a salt it's usually smaller, and in an alloy it also counts how the atoms share the space.", "Our own script averages the atoms' charges, and gives any maximum of the density on a bond between two like atoms of a non-metal or metalloid to those atoms.", "Electrons between the atoms, as in an electride, count as an atom's unless the density has a maximum there.", "The values leave out spin–orbit coupling.", "The remaining notes are on the crystal's structure and ground state.", "r²SCAN binds monovalent Cu in oxides too weakly against divalent Cu and the metal, by about 0.1 eV for each Cu atom in our test against measurement. So it makes Cu₂O unstable against CuO and Cu, though the real one is stable.", "Without a U, r²SCAN can turn an insulating oxide or halide with moments into a metal.", "r²SCAN can give a metal moments that are too large, or that the real one lacks, and can choose the wrong order."], "caution": "The crystal's structure or ground state is in some doubt; see the notes after the results.", "values": {"mean_charges_e": {"Tl": 1.42, "Ba": 1.57, "Cu": 1.21, "O": -1.15}, "charges_of_unlike_sites_e": {"O1": -1.18, "O2": -1.11, "O3": -1.19}, "mean_basin_volumes_Å3": {"Tl": 18.5, "Ba": 21.5, "Cu": 9.4, "O": 13.4}}, "structure": {"cell": {"a": 3.776, "c": 9.682}, "sites": [["Tl", "1a", 0, 0, 0], ["Ba", "2h", 0.5, 0.5, 0.2817], ["Cu", "1b", 0, 0, 0.5], ["O", "1c", 0.5, 0.5, 0], ["O", "2e", 0, 0.5, 0.5], ["O", "2g", 0, 0, 0.2116]], "relaxed_in": "r²SCAN", "starting_structure": "a calculated one from the Materials Project"}, "ground_state": {"method": "r²SCAN", "program": "our DFT code", "energy_above_hull_meV_per_atom": 67, "magnetic_order": "ferromagnetic", "kind_of_order_is_decided_in_this_method": false}, "notes_on_the_results": {"notes": ["The remaining notes are on the crystal's structure and ground state.", "The magnetic order is undecided, since the lowest states are too close to rank with confidence."]}, "run_times": {"this_property": ["Our DFT code, r²SCAN single point with Bader charges (9 atoms, 648 k-points, spin-polarised): 63 s on 4 vCPUs (AMD EPYC)."]}}